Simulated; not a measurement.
{"formula": "CuHgZnF6", "space_group": "C2/c", "property": "magnetic ground state among collinear orders", "method": {"name": "r²SCAN+U (U = 3 eV on Cu)", "program": "dft", "known_error": "It can choose the wrong order, or give one to a crystal that really has none, and on three antiferromagnets of divalent Cu in our tests, r²SCAN with a U made the strongest coupling 1.3 to 1.9 times the measured one. Its competing phases and elements may have used any of our builds. Put on one zero, their energies agreed within 0.13 meV per atom in nine of ten, but about one magnetic run in fifty ended in another state."}, "notes": ["The moments are spins alone, and a site's is that within a sphere whose radius is about 0.4 of its atom's shortest bond.", "A label such as F3 counts that element's sites, in the structure's order.", "The values with spin–orbit coupling rest on a further run, with no atom moved and the spins started along c. All the others leave it out.", "In our tests on five chlorides and bromides, the gap in r²SCAN with a U was up to 1.5 eV too narrow. We have tested no fluoride, whose gap may be several eV too narrow.", "With a U, an order of the d orbitals can distort a crystal far more than it really does."], "caution": "Some of these results are doubtful; see the notes after them.", "values": {"magnetic_order": "ferromagnetic", "kind_of_order_is_decided_in_this_method": false, "net_moment_μB_per_formula_unit": 1.0, "magnetisation_T": 0.097, "site_moments_μB": {"Cu": 0.8, "F3": 0.04, "F1": 0.05}, "with_spin_orbit": {"sizes_of_spin_moments_μB": {"Cu": 0.8}, "net_spin_moment_μB_per_formula_unit": 1.0}, "without_it_on_the_same_k_points": {"sizes_of_spin_moments_μB": {"Cu": 0.8}, "net_spin_moment_μB_per_formula_unit": 1.0}, "list_of_orders": [{"order": "spins opposed in half of the Cu–Cu pairs at 5.25 Å, none at 5.67 Å and half at 5.79 Å", "energy_meV_per_magnetic_atom": -0.1}, {"order": "spins opposed in half of the Cu–Cu pairs at 5.25 Å, half at 5.67 Å and all at 5.79 Å", "energy_meV_per_magnetic_atom": -0.1}, {"order": "spins opposed in none of the Cu–Cu pairs at 5.25 Å, all at 5.67 Å and all at 5.79 Å", "energy_meV_per_magnetic_atom": 0.0}, {"order": "spins opposed in none of the Cu–Cu pairs at 5.25 Å, half at 5.67 Å and half at 5.79 Å", "energy_meV_per_magnetic_atom": 0.0}, {"order": "parallel spins", "energy_meV_per_magnetic_atom": 0}, {"order": "spins opposed in all of the Cu–Cu pairs at 5.25 Å, none at 5.67 Å and all at 5.79 Å", "energy_meV_per_magnetic_atom": 0.0}]}, "structure": {"cell": {"a": 5.49, "b": 8.939, "c": 9.772, "beta": 90.89}, "sites": [["Cu", "4e", 0, 0.3387, 0.25], ["Hg", "4a", 0, 0, 0], ["Zn", "4e", 0, 0.6748, 0.25], ["F", "8f", 0.1343, 0.4992, 0.3591], ["F", "8f", 0.156, 0.1717, 0.8729], ["F", "8f", 0.1782, 0.189, 0.3513]], "relaxed_in": "r²SCAN+U (U = 3 eV on Cu)", "starting_structure": "a calculated one from the Alexandria database"}, "ground_state": {"method": "r²SCAN+U", "program": "dft", "energy_above_hull_meV_per_atom": 26}, "notes_on_the_results": {"notes": ["By their coarse meshes of k-points, the list's energies can be several meV off.", "The lowest orders that were compared lie within 1 meV per magnetic atom of each other, so in this method the crystal would order only below about 10 K, if at all, unless other pairs of spins couple more strongly.", "The crystal's relaxation began in space group P-31c with 18 atoms in the primitive cell, and didn't keep that symmetry.", "The magnetic order is undecided, since the lowest states are too close to rank with confidence. One of them has opposed spins and no net moment, and the values are for another.", "This is the lowest state found from 11 collinear starts. The list's distances and energies, per Cu, are from rougher runs with fewer k-points, on the structure relaxed from parallel spins. The differences below zero are too small for those runs to tell, and the lowest had no final run. The gap depends on the order: in r²SCAN+U and on the same k-points, another state, with opposed spins and no net moment, has a gap that is 0.11 eV wider. The list leaves out further states, from 0.0 up.", "The electrons with a U may settle in several states, and this is the lowest that a search found in this cell. The orbitals with a U have less symmetry than the starting structure, and the atoms were free to follow. A run that starts from free atoms' orbitals, with high parallel spins, ends instead in a metal. That lies 60 meV per atom above the lowest state that a search of the orbitals finds, with both on a starting guess that a learned potential had relaxed and DFT hadn't."]}}